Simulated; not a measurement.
{"formula": "NiPd4", "space_group": "R-3m", "property": "magnetocrystalline anisotropy and orbital moments", "method": {"name": "r²SCAN with spin–orbit coupling, in the projected form, by second variation, summed by tetrahedra", "program": "dft", "known_error": "On 20 ferromagnetic metals in our tests, given their measured structures and orders, it had the measured easy direction for 16 and the anisotropy constant within a factor of two for 10, but another order can reverse its sign. r²SCAN has no unique form for spins that can tilt. On 60 random magnets with small cells, in the DFT code but with smearing, older PAW data and coarser k-meshes, the spin–orbit part in its multicollinear form, which we trust less, differed from the projected form's by a median of 21%, and had the other sign for 6. In the projected form, second variation came within 10% of self-consistent runs for 56 of the 58 of those that had both."}, "notes": ["These values belong to the calculated collinear order, which may well not be the real one, and another order would have others.", "The anisotropy field is 2K/M, the magnetic hardness is √(K/μ₀M²), and the bound on the energy product is for a coercivity as large as that field.", "The anisotropy is for 0 K, and includes the dipolar energy. We haven't tested the orbital moments against measurements.", "An element's sites are numbered as they come in the structure.", "The remaining notes are on the crystal's structure and ground state.", "r²SCAN can give a metal moments that are too large, or that the real one lacks, and can choose the wrong order."], "caution": "The crystal's structure or ground state is in some doubt; see the notes after the results.", "values": {"anisotropy_constant_MJ_per_m3": 0.97, "anisotropy_energy_meV_per_magnetic_atom": 0.43, "easy_axis": "c", "direction_is_clear_of_the_k_point_error": true, "anisotropy_field_T": 6.6, "magnetic_hardness_parameter": 3.0, "bound_on_the_energy_product_kJ_per_m3": 27, "spin_magnetisation_T": 0.37, "orbital_moments_μB": {"spins along c": {"Ni": 0.07, "Pd1": 0.044, "Pd2": 0.03}, "spins along a": {"Ni": 0.06, "Pd1": 0.04, "Pd2": 0.031}}}, "structure": {"cell": {"a": 2.738, "c": 32.962}, "sites": [["Ni", "3a", 0, 0, 0], ["Pd", "6c", 0, 0, 0.2015], ["Pd", "6c", 0, 0, 0.395]], "relaxed_in": "r²SCAN", "starting_structure": "a calculated one from the Alexandria database"}, "ground_state": {"method": "r²SCAN", "program": "dft", "energy_above_hull_meV_per_atom": 7, "magnetic_order": "ferromagnetic", "kind_of_order_is_decided_in_this_method": false}, "notes_on_the_results": {"notes": ["Spin–orbit coupling is added to the collinear state by second variation. In r²SCAN the spin moments within atomic spheres are Ni 1.15, Pd1 0.31, Pd2 0.32 μB. The magnetic atoms are taken to be those of Ni.", "The easy axis is c. Spins at right angles to it, along a, cost 0.43 meV per magnetic atom more, so K = 0.97 MJ/m³, to within about 0.15 from the k-points and how they are summed.", "In meV per magnetic atom, the energy along a less that along c is made of +0.43 from spin–orbit coupling in second variation with smearing, +0.01 from removing the smearing and −0.01 from the dipolar fields between the atoms (without a sample's shape). Half the change in each element's spin–orbit energy is Ni +0.19, Pd +0.22. That splits what two elements cause together equally between them, and would add up to the first part if second order were exact.", "Orbital moments are means over a site's atoms, projected on orthogonalised (Löwdin) atomic orbitals, in second variation, and positive where parallel to the atom's spin.", "The dipolar part is summed over the spin density of the run without spin–orbit coupling. It leaves out each atom's field on itself, taking an atom to be all the points that lie nearest to it.", "In its projected form, r²SCAN sees the spin density only along the direction that is being tested, so a tilt of the spins away from that direction has no exchange field.", "The finest k-mesh has 18,225 points. The directions' energies are summed on it by tetrahedra, which have no smearing but converge more slowly with the k-mesh. The density, the spin and orbital moments and the elements' shares have a Gaussian smearing of 0.1 eV. The PAW data and the cutoff, of 528 eV, are the defaults of the DFT code.", "The remaining notes are on the crystal's structure and ground state.", "Another structure of this formula, one from Alexandria in space group I4/mmm, lies 5 meV per atom below the crystal.", "The magnetic order is undecided, since the lowest states are too close to rank with confidence."]}, "run_times": {"this_property": ["r²SCAN single point (5 atoms, 675 k-points, spin-polarised): 24 s on 4 vCPUs (Intel Xeon).", "NumPy and SciPy, dipolar sum over the spin density: 3 s on 4 vCPUs (Intel Xeon).", "r²SCAN single point with force-theorem magnetic anisotropy, continued from the converged state, 2 runs (5 atoms, 675 k-points, spin-polarised): 2.6 min (5,400-point k-mesh for the non-self-consistent bands) and 5.8 min (18,225-point k-mesh for the non-self-consistent bands) on 4 vCPUs (Intel Xeon).", "Together these used 35 vCPU-minutes."]}}